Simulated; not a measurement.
{"formula": "Mn(C7H3O4N)2(C7H7N2)2·4H2O", "space_group": "P-1", "property": "a calculation that gave no result", "of": {"calculation": "an absorption spectrum", "settings": {"gap": "HSE06", "wavelength": 589, "thickness": 500}}, "method": {"name": "an absorption spectrum, for the crystal as relaxed in r²SCAN+rVV10", "program": "dft"}, "notes": ["The remaining notes are on the crystal's structure and ground state.", "Without a U, the gap in r²SCAN+rVV10 of a compound with moments on an open d shell can be several times too narrow.", "r²SCAN+rVV10 can choose the wrong magnetic order, or give one to a crystal that really has none."], "caution": "The crystal's structure or ground state is in some doubt; see the notes after the results.", "structure": {"cell": {"a": 8.406, "b": 8.74, "c": 10.594, "alpha": 95.56, "beta": 100.39, "gamma": 113.05}, "sites": [["N", "2i", 0.0337, 0.2545, 0.5895], ["N", "2i", 0.1385, 0.7367, 0.5879], ["N", "2i", 0.2273, 0.9715, 0.1214], ["H", "2i", 0.0234, 0.4048, 0.8398], ["H", "2i", 0.0443, 0.1512, 0.4021], ["H", "2i", 0.143, 0.2457, 0.6499], ["H", "2i", 0.1921, 0.7479, 0.6879], ["H", "2i", 0.1822, 0.4542, 0.1503], ["H", "2i", 0.2343, 0.238, 0.8927], ["H", "2i", 0.2454, 0.101, 0.3009], ["H", "2i", 0.301, 0.3048, 0.0426], ["H", "2i", 0.3788, 0.5794, 0.5686], ["H", "2i", 0.3781, 0.4473, 0.3476], ["H", "2i", 0.4205, 0.653, 0.8448], ["H", "2i", 0.4408, 0.4825, 0.8154], ["H", "2i", 0.4683, 0.7576, 0.0561], ["H", "2i", 0.4843, 0.0355, 0.419], ["Mn", "1a", 0, 0, 0], ["C", "2i", 0.0128, 0.7858, 0.5401], ["C", "2i", 0.0647, 0.6635, 0.3707], ["C", "2i", 0.0633, 0.591, 0.2477], ["C", "2i", 0.1765, 0.659, 0.4847], ["C", "2i", 0.1787, 0.5136, 0.2437], ["C", "2i", 0.215, 0.8346, 0.9083], ["C", "2i", 0.2915, 0.8801, 0.0538], ["C", "2i", 0.2912, 0.5097, 0.3575], ["C", "2i", 0.2931, 0.5829, 0.4803], ["C", "2i", 0.2977, 0.0252, 0.2493], ["C", "2i", 0.3669, 0.1629, 0.6815], ["C", "2i", 0.4228, 0.8343, 0.1134], ["C", "2i", 0.4316, 0.9873, 0.3156], ["C", "2i", 0.4935, 0.8871, 0.2475], ["O", "2i", 0.0949, 0.8805, 0.8623], ["O", "2i", 0.1911, 0.2484, 0.9719], ["O", "2i", 0.2777, 0.757, 0.8402], ["O", "2i", 0.3105, 0.1156, 0.562], ["O", "2i", 0.3147, 0.2535, 0.7522], ["O", "2i", 0.5069, 0.6052, 0.8385]], "relaxed_in": "r²SCAN+rVV10", "starting_structure": "a measured one from the Crystallography Open Database"}, "ground_state": {"method": "r²SCAN+rVV10", "program": "dft", "energy_above_hull_meV_per_atom": 161, "magnetic_order": "ferromagnetic", "kind_of_order_is_decided_in_this_method": false}, "notes_on_the_results": {"notes": ["The electrons settled in another state when the spectrum was calculated.", "The remaining notes are on the crystal's structure and ground state.", "Its volume ends 7% smaller than in the measured structure from which it began. The calculation leaves out thermal and zero-point expansion.", "The magnetic order is undecided, since the lowest states are too close to rank with confidence. The spins lie 8.4 Å or more apart and hardly couple, so they would be paramagnetic at all but the lowest temperatures."]}, "run_times": {"this_calculation": ["r²SCAN+rVV10 single point with independent-particle optics (75 atoms, 64 k-points, 309 bands, k·p interpolation between the k-points, spin-polarised): 5.3 min on 16 vCPUs (Intel Xeon).", "r²SCAN+rVV10 single point with independent-particle optics (75 atoms, 64 k-points, 1 k-point for the optics, 94 empty bands, spin-polarised): 19 min on 32 vCPUs (Intel Xeon).", "Together these used 12 vCPU-hours."]}}